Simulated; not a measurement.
{"formula": "EuSbO4", "space_group": "P2_1/c", "property": "magnetic ordering temperature, exchange couplings and magnons", "method": {"name": "r²SCAN+U (U = 5.4 eV on Eu) linear response, with a classical Monte Carlo", "program": "The DFT code and UppASD 6.0.2", "known_error": "Our tests had too few crystals with such spins to give its error."}, "notes": ["These values belong to the calculated collinear order, which may well not be the real one, and another order would have others.", "The spins are turned slightly, with all the electrons free to relax, and the energy is mapped on E = −Σ J e·e over pairs of unit vectors, so a positive J favours parallel spins.", "The response is on a k-mesh of 64 points, with 252 empty bands and a smearing of 0.05 eV.", "The Curie–Weiss temperature is much rougher than an ordering temperature, and can have the wrong sign where couplings compete.", "With the same couplings, quantum spins S would have mean-field and Curie–Weiss temperatures (S + 1)/S times as large as these classical ones.", "The model leaves out the spins' dipolar energy, which matters where they order at a few kelvin.", "With a U the couplings and magnons may still be too strong. Classical spins order too low, which can hide that in the temperature.", "The values leave out spin–orbit coupling.", "The remaining notes are on the crystal's structure and ground state.", "r²SCAN puts Eu's filled 4f levels too high, which narrows the gap of a compound of divalent Eu or closes it, and its volume can be 5% too small. It also binds trivalent Eu too weakly, by about 0.6 eV for each Eu atom beyond its usual error, in our test against measurement.", "Beside the open 4f shell of trivalent Ce, Eu or Yb, the gap in r²SCAN usually opens at the 4f levels, and was 4 to 8 times too narrow in our tests on five oxides.", "r²SCAN can choose the wrong magnetic order, or give one to a crystal that really has none."], "caution": "Some of these results are doubtful; see the notes after them.", "structure": {"cell": {"a": 7.652, "b": 5.416, "c": 7.578, "beta": 99.72}, "sites": [["Eu", "4e", 0.1444, 0.228, 0.3958], ["Sb", "4e", 0.3371, 0.7316, 0.1959], ["O", "4e", 0.12, 0.519, 0.1708], ["O", "4e", 0.1683, 0.5006, 0.6274], ["O", "4e", 0.331, 0.6334, 0.9418], ["O", "4e", 0.4393, 0.0878, 0.8036]], "relaxed_in": "r²SCAN", "starting_structure": "a calculated one from the Materials Project"}, "values": {"curie_temperature_K": null}, "ground_state": {"method": "r²SCAN", "program": "dft", "energy_above_hull_meV_per_atom": 0, "magnetic_order": "ferromagnetic", "kind_of_order_is_decided_in_this_method": false}, "notes_on_the_results": {"notes": ["None of the figures below is given as a value, since its Eu has the moment of the trivalent ion, whose real orbital moment cancels its spin, so that the real crystal may lack the model's spins on Eu.", "In this calculation it is an insulator. Its spins are Eu 6.00 μB, with what they induce around them.", "The chief couplings in meV, each with the first atom's number of such neighbours: Eu–Eu −0.10 (2 at 3.80 Å), −0.03 (1 at 3.83 Å), −0.12 (2 at 3.93 Å), +0.03 (1 at 4.15 Å), −0.02 (2 at 6.81 Å).", "All of one atom's couplings add up to: Eu −0.47 meV. The model fades them out between 7 and 14 Å, and each sum is of the faded ones, though the chief couplings are given whole.", "Cooled in UppASD, the model ends in another collinear order, 0.47 meV per spin below this order. In that state the Eu–Eu pairs at 3.80 Å that are parallel in this order have a mean cosine of −1.00, and the Eu–Eu pairs at 3.93 Å that are parallel in this order have a mean cosine of −1.00.", "In a classical Monte Carlo (UppASD) the cooled state orders at 1.0 K, against 1.9 K in mean field. That state isn't the collinear order that was calculated. Couplings from small turns may not hold so far from the calculated order, so they suggest only that turning some spins would lower it. In one direction its order has next to no stiffness, since its layers or chains are hardly coupled or since couplings cancel, and a lone layer or chain of such spins never quite orders. So the Monte Carlo's figure is only an estimate: the temperature at which the order spreads across the finite sample that was simulated, or across one of its layers. Whether and where the real crystal orders would depend on its anisotropy and on quantum fluctuations, which are left out. The Curie–Weiss temperature is −1.8 K.", "In our tests this response put near neighbours' couplings up to about 4 meV too far in favour of the order that it started from. With couplings as weak as these, that can decide whether the order is stable, and raise its temperature and its magnons' energies and speeds.", "The remaining notes are on the crystal's structure and ground state.", "Its Eu has a moment of about 6 μB, which marks it as trivalent, or nearly so. The real trivalent ion has no moment in its ground state, since its orbital moment, which is left out here, cancels its spin. r²SCAN also puts its one empty majority-spin 4f level at or just above the Fermi level, which closes any real gap or makes it far too narrow.", "The magnetic order is undecided, since the lowest states are too close to rank with confidence."]}, "run_times": {"this_property": ["r²SCAN+U single point (24 atoms, 54 k-points, spin-polarised, light settings): 15 s on 16 vCPUs (AMD EPYC).", "r²SCAN+U single point with exchange couplings (24 atoms, 64 k-points, spin-polarised): 7.2 min on 16 vCPUs (AMD EPYC).", "UppASD, classical Heisenberg Monte Carlo temperature scan with the model's ground state (4 spins and 306 couplings per cell, supercells of some thousands of spins): 48 s on 16 vCPUs (Intel Xeon).", "Together these used 2.2 vCPU-hours."]}}